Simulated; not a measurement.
{"formula": "PbO", "space_group": "Pbcm", "property": "point defect", "of": {"defect": "interstitial O"}, "method": {"name": "r²SCAN+rVV10 supercell at one k-point, searched from several starting structures in PBEsol, corrected for its size, and set against HSE06's band edges", "program": "VASP 6.6.1, with our DFT code for the band edges and the permittivity, and pydefect 0.10.1 for the correction", "known_error": "This sort of defect wasn't checked systematically, but donors' levels deeper than 0.1 eV were 0.4 eV from measured ones on average, and anion vacancies' 0.6 eV; formation energies were 0.5 eV off for Schottky and Frenkel pairs, nearly all in halides, and a like calculation of neutral oxygen vacancies was 0.8 eV off."}, "notes": ["Charges from +2 to −2 were calculated, in a supercell of 64 atoms whose images lie 11.1 Å apart. There, at one mean-value k-point, away from Γ, VASP relaxed 17 defect structures with PBEsol, and then, with r²SCAN+rVV10, the best at each charge that the defect held. A relaxation stops, often at its first step in the second functional, once it is predicted to gain under 4 meV more in the first or 8 meV in the second, and that gain is counted. One that runs out of steps may have up to 50 meV left. The size correction (after Kumagai and Oba) uses a static permittivity of 9 to over 200 by axis.", "Only the nearest neighbours are listed, so longer bonds may be left out. In such a compound of Pb, HSE06's gap may be too wide as well as too narrow, and the levels' depths err with it. The edges' error also passes into the formation energies of charged states, and of those with a shallow or localised carrier.", "The remaining notes are on the crystal's structure and ground state.", "The gap in r²SCAN+rVV10 is typically 20 to 30% too narrow, by our tests.", "With spin–orbit coupling a gap in r²SCAN+rVV10 is usually too narrow, so it needn't be nearer the real one than the gap without."], "structure": {"cell": {"a": 5.93, "b": 5.509, "c": 4.706}, "sites": [["Pb", "4d", 0.2298, 0.0109, 0.25], ["O", "4d", 0.1329, 0.407, 0.25]], "relaxed_in": "r²SCAN+rVV10", "starting_structure": "a measured one from the Crystallography Open Database"}, "values": {"host_band_gap_eV": 2.96, "stable_charges": [2, 0, -2], "transition_levels": [{"charges": "+2/0", "above_valence_band_eV": 0.65, "below_conduction_band_eV": 2.31}, {"charges": "0/-2", "above_valence_band_eV": 1.76, "below_conduction_band_eV": 1.19}], "formation_energy_with_fermi_level_at_valence_band_top_eV": {"+2": 0.0, "+1": 0.83, "0": 1.3, "-2": 4.83}, "formation_energy_with_fermi_level_in_mid_gap_eV": 1.3, "growth_for_these_energies": {"favours_the_defect": "most", "chemical_potentials_from_elements_at_0_K_eV": {"O": -1.1}, "in_equilibrium_with": ["O₂ gas at 1000 K and 1 bar"]}, "opposite_growth": {"chemical_potentials_from_elements_at_0_K_eV": {"O": -2.53}, "in_equilibrium_with": ["elemental Pb"], "adds_to_formation_energy_eV": 1.43}}, "ground_state": {"method": "r²SCAN+rVV10", "program": "our DFT code", "energy_above_hull_meV_per_atom": 0, "magnetic_order": "none"}, "notes_on_the_results": {"notes": ["Aligned by the mean electrostatic potential, HSE06's valence-band top lies 0.39 eV below r²SCAN+rVV10's, and its conduction-band bottom 0.15 eV above r²SCAN+rVV10's, whose gap is 2.42 eV with the supercell's settings. These values leave out spin–orbit coupling, which narrows the ground state's gap by 0.12 eV. Unless it is said below, a deep level stays put while those edges move, so its depth changes by that edge's shift.", "The level (+2/0) takes more than one electron at once (negative U), and there the charge +1 lies 0.17 eV higher. The level (0/−2) takes more than one electron at once (negative U), and there the charge −1 lies 0.17 eV higher with its hole self-trapped (and its self-interaction taken out).", "At a charge of −2, it has 4 Pb at 2.34 Å and 2 O at 2.80 Å. At a charge of 0, it has 1 Pb at 2.02 Å. At a charge of +2, it has 2 Pb at 2.18 Å.", "From its element at 0 K, whatever else that would form, it costs 1.10 eV less.", "The following capture's numbers are only for information, and aren't settled, since one of its two states is never stable. At a charge of −1 the defect can capture an electron from the conduction-band bottom, which frees 1.37 eV. The atoms then move, by 4.4 amu^½ Å in mass-weighted distance, and give 0.81 eV to phonons, so the emission peaks at 0.56 eV. Of that relaxation, 0.26 eV is the correction for the cell's size, mostly for the ions' polarisation beyond it. The motion and its forces are only those within the cell. By the forces that set off that motion, the phonons' mean energy is 47 meV, and so the Huang–Rhys factor is 17. That makes the band 0.46 eV wide at half its height in the cold, and 0.54 eV at 300 K. The two states' parabolas cross 0.10 eV up, which is the classical barrier to capture without light. Any error in HSE06's gap passes into these energies. This capture is at the level (−1/−2), 1.59 eV above the valence-band top and 1.37 eV below the conduction-band bottom. That isn't among the levels above, since the state at a charge of −1 misses being stable by 0.17 eV where it comes nearest. In that state the hole traps itself. 30% of its orbital is on one O, with 24% on one Pb and 19% in all on two more O nearby. The first O's 4 bonds to Pb, of 2.34 Å, change by between −0.15 and +0.14 Å. The O moves 0.26 Å relative to those neighbours.", "With the Fermi level at the valence-band top, the formation energy is 3.24 eV at a charge of −1. By these runs that charge is never stable.", "O₂ is taken as no richer than at 1000 K and 1 bar, and all else is at 0 K. With the Fermi level less than 0.54 eV below the conduction-band bottom its energy is below zero, so it would form until it had pushed the Fermi level back."]}, "run_times": {"this_property": ["Our DFT code, r²SCAN single point, 2 runs (8 atoms): 4 s (240 k-points) and 5 s (72 k-points) on 4 vCPUs (AMD EPYC 9R45).", "Our DFT code, r²SCAN single point with band energies, 5 runs (8 atoms): from 4 s (72 k-points, bands at 15 k-points) to 12 s (72 k-points, bands at 49 k-points) on 4 vCPUs, summing to 36 s.", "Our DFT code, HSE06 single point with band energies (8 atoms, 64 k-points, bands at 5 k-points): 53 s on 16 vCPUs (AMD EPYC).", "Our DFT code, r²SCAN DFPT Γ-point phonons, permittivity and Born charges with their ground state (8 atoms, 96 k-points, further k-points of its own for the field's response): 20 s on 16 vCPUs (AMD EPYC).", "Our DFT code, r²SCAN DFPT Γ-point phonons with their ground state (8 atoms, 384 k-points): 33 s on 16 vCPUs (AMD EPYC).", "pydefect, finite-size charge corrections, 23 runs: 2 to 10 s each on 4 vCPUs (AMD EPYC), summing to 91 s.", "Its runs, timed or not, include those on the perfect crystal, and any on an element, but not those behind its hull of competing phases."]}}